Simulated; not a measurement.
{"formula": "Co8RhSe8", "space_group": "Fm-3m", "property": "Bader charges", "method": {"name": "r²SCAN, with Bader's analysis of the density", "program": "our DFT code", "known_error": "In our tests on over 100 crystals, our DFT code's and VASP's mean charges of an element differed by 0.01 e in the median, and by about 0.3 e at most, in perchlorates, where our DFT code's match a calculation with all the electrons."}, "notes": ["Sites are numbered by element in the order of the structure's list, and are given only where an element's atoms differ by 0.05 e or more.", "A Bader charge is not an oxidation state: in a salt it's usually smaller, and in an alloy it also counts how the atoms share the space.", "Our own script averages the atoms' charges, and gives any maximum of the density on a bond between two like atoms of a non-metal or metalloid to those atoms.", "Electrons between the atoms, as in an electride, count as an atom's unless the density has a maximum there.", "The remaining notes are on the crystal's structure and ground state.", "r²SCAN can give a metal moments that are too large, or that the real one lacks, and can choose the wrong order.", "r²SCAN puts the magnetic metals Cr, Fe and Co too low in energy beside many of their compounds, so this crystal's energy above the hull may be too high."], "caution": "The crystal's structure or ground state is in some doubt; see the notes after the results.", "structure": {"cell": {"a": 10.488}, "sites": [["Co", "32f", 0.3776, 0.3776, 0.3776], ["Rh", "4a", 0, 0, 0], ["Se", "8c", 0.25, 0.25, 0.25], ["Se", "24e", 0.2398, 0, 0]], "relaxed_in": "r²SCAN", "starting_structure": "a guess, made by putting other elements into another crystal's structure, and relaxing or resizing it with learned potentials"}, "values": {"mean_charges_e": {"Co": 0.44, "Rh": 0.24, "Se": -0.47}, "charges_of_unlike_sites_e": {"Se1": -0.53, "Se2": -0.45}, "mean_basin_volumes_Å3": {"Co": 12.1, "Rh": 16.4, "Se": 21.9}}, "ground_state": {"method": "r²SCAN", "program": "our DFT code", "energy_above_hull_meV_per_atom": 68, "magnetic_order": "antiferromagnetic"}, "notes_on_the_results": {"notes": ["The remaining notes are on the crystal's structure and ground state.", "In its magnetic order, a distortion strains the crystal by up to 0.7%, which is averaged out in the structure that is given."]}, "run_times": {"this_property": ["Our DFT code, r²SCAN single point with Bader charges (34 atoms, 216 k-points, spin-polarised): 4.5 min on 16 vCPUs (Intel Xeon)."]}}